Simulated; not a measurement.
{"formula": "V2FeNiIr2Al2", "space_group": "P-4m2", "property": "Mössbauer parameters", "of": {"nucleus": "193Ir"}, "method": {"name": "r²SCAN", "program": "dft", "known_error": "These runs use the DFT code's usual PAW data, as the ground state did."}, "notes": ["The hyperfine field rests on the calculated magnetic order, leaves out its orbital and dipolar parts, which can be as large, and isn't given as a value. It has hardly been tested at this nucleus, and may be several times off.", "Spin–orbit coupling is left out, which can move the gradients at and beside Ir. In our tests it moved some heavy elements' by next to nothing, and Bi's in Bi₂Se₃ by over half.", "The gradients are those of the magnetic state, whose order, uneven filling of the orbitals or slight distortion can give a site a gradient or an asymmetry that the structure's symmetry forbids.", "Where the asymmetry is near 1, the signs and Vzz's axis say little.", "A range runs over a site's atoms, which the magnetic state makes differ.", "The remaining notes are on the crystal's structure and ground state.", "r²SCAN puts the magnetic metals Cr, Fe and Co too low in energy beside many of their compounds, so one that has been made can seem unstable, most of all where that element is among its competing phases.", "r²SCAN can give a metal moments that are too large, or that the real one lacks, and can choose the wrong order."], "caution": "The crystal's structure or ground state is in some doubt; see the notes after the results.", "structure": {"cell": {"a": 4.155, "c": 6.032}, "sites": [["V", "2g", 0, 0.5, 0.2406], ["Fe", "1a", 0, 0, 0], ["Ni", "1c", 0.5, 0.5, 0.5], ["Ir", "1b", 0.5, 0.5, 0], ["Ir", "1d", 0, 0, 0.5], ["Al", "2g", 0, 0.5, 0.7451]], "relaxed_in": "r²SCAN", "starting_structure": "a calculated one from the Open Quantum Materials Database"}, "values": {"sites": {"Ir1": {"isomer_shift_mm_per_s": 1.51, "quadrupole_splitting_mm_per_s": 1.21, "Vzz_1e21_V_per_m2": 6.84, "asymmetry": 0.98, "contact_hyperfine_field_T": null}, "Ir2": {"isomer_shift_mm_per_s": {"from": 1.08, "to": 1.11}, "quadrupole_splitting_mm_per_s": {"from": -1.06, "to": -0.43}, "Vzz_1e21_V_per_m2": {"from": -6.84, "to": -2.8}, "asymmetry": 0, "Vzz_axis": "along c", "contact_hyperfine_field_T": null}}, "mean_isomer_shift_mm_per_s": 1.3}, "ground_state": {"method": "r²SCAN", "program": "dft", "energy_above_hull_meV_per_atom": 72, "magnetic_order": "ferrimagnetic"}, "notes_on_the_results": {"notes": ["The parameters are for atoms at rest. Velocities are for the γ ray of 73 keV. The splitting has the sign of eQVzz, for the ground level's tabulated quadrupole moment Q of +751 mb (Stone, IAEA, INDC(NDS)-0833, 2021). A site's number counts its element's sites in the structure's order.", "At Ir1 the asymmetry is so near 1 that the quadrupole splitting and Vzz have no sign.", "At Ir1 the calculation gives a contact hyperfine field of −18.0 T, counted as positive along the crystal's net spin moment.", "At Ir2 the calculation gives a contact hyperfine field of +32.3 to +49.9 T, counted as positive along the crystal's net spin moment.", "By Löwdin's projections in the DFT code, Ir1's d orbitals hold 8.03 electrons, and dxy + dx²−y² − (dxz + dyz)/2 − dz² is −0.03, with z along the axis of Vzz; Ir2's d orbitals hold 8.10 electrons, and dxy + dx²−y² − (dxz + dyz)/2 − dz² is 0.00, with z along the axis of Vzz. These counts move charge from anions to cations, so they compare only between sites with like neighbours, and to about 0.03 electron. A positive imbalance makes Vzz more positive, but uneven p orbitals, which aren't counted, often outweigh it.", "The isomer shift is against Ir metal, from the density at the nucleus by a straight line that is fitted to the measured shifts of 7 sites. So few sites make the known error itself unsure, and five of them are complex ions, which we calculated in salts of our own choice.", "The remaining notes are on the crystal's structure and ground state.", "In its magnetic order, a distortion shifts atoms by up to 0.01 Å, which is averaged out in the structure that is given."]}, "run_times": {"this_property": ["r²SCAN single point with electric field gradients (16 atoms, 896 k-points, spin-polarised): 87 s on 16 vCPUs (Intel Xeon).", "r²SCAN single point with electric field gradients on a coarser k-mesh as a check (16 atoms, 400 k-points, spin-polarised): 2.0 min on 4 vCPUs (Intel Xeon).", "r²SCAN single point (16 atoms, 400 k-points, spin-polarised): 46 s on 16 vCPUs (AMD EPYC).", "Together these used 43 vCPU-minutes."]}}